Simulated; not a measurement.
{"material": "amorphous Hf₆₅Mg₁₈Al₁₇ oxide", "nominal_atomic_percent": {"Al": 6.22, "Hf": 23.77, "Mg": 6.58, "O": 63.44}, "how_its_cells_were_made": "The learned potential PET-MAD-S 1.6 cooled 6 melts of about 98 atoms (starting temperature 4100 to 4500 K) at 90 to 99 K/ps, with its pressure corrected to DFT's, to 45% of their starting temperature, and then to 300 K in a few ps. VASP, in r²SCAN+rVV10 without spin, then relaxed each glass's atoms and volume at 0 K. Springs kept the hot anions from pairing. So fast a quench leaves more disorder than a real glass has, and the composition may really crystallise or unmix.", "cell": "Number 1 of 6. One cell's values scatter about the glass's.", "atoms_in_the_cell": {"Al": 6, "Hf": 24, "Mg": 7, "O": 64}, "structure": {"method": "A learned potential's quench, last relaxed in r²SCAN+rVV10 by our DFT code.", "cubic_cell_side_angstrom": 10.594, "positions_angstrom": {"Al": [[6.06, 6.46, 2.67], [1.34, 5.92, 1.35], [4.97, 3.68, 3.14], [7.77, 4.3, 7.5], [1.85, 7.53, 9.67], [9.47, 0.69, 2.92]], "Hf": [[4.73, 8.19, 4.59], [9.88, 3.95, 2.97], [8.1, 6.68, 5.16], [0.04, 4.58, 5.94], [9.96, 2.76, 10.49], [5.02, 6.48, 7.8], [2.15, 3.76, 8.2], [9.83, 9.29, 7.54], [7.09, 4.78, 0.2], [9.3, 7.44, 1.14], [3.19, 0.72, 3.46], [2.46, 2.6, 0.96], [6.34, 0.99, 4.38], [6.38, 9.75, 1.75], [1.93, 7.62, 6.7], [5.22, 1.67, 9.43], [3.26, 8.26, 1.67], [10.0, 5.9, 8.83], [2.56, 5.57, 3.97], [0.33, 8.36, 3.87], [0.76, 10.42, 0.38], [6.52, 9.41, 7.03], [4.93, 3.53, 6.48], [8.41, 1.51, 7.42]], "Mg": [[7.02, 2.11, 1.51], [4.08, 5.2, 0.45], [0.46, 1.24, 5.33], [3.94, 9.25, 8.88], [6.67, 7.68, 10.23], [8.39, 10.55, 10.18], [3.69, 0.54, 6.58]], "O": [[9.66, 0.86, 1.14], [1.11, 3.01, 6.65], [8.6, 6.97, 9.84], [1.08, 1.67, 10.1], [2.34, 9.12, 10.41], [7.71, 0.4, 2.87], [1.02, 4.18, 4.15], [7.34, 6.48, 1.4], [5.86, 7.6, 6.2], [2.82, 6.7, 0.42], [4.17, 4.39, 4.58], [9.01, 5.79, 7.0], [1.71, 7.12, 2.71], [5.23, 9.98, 5.4], [5.12, 0.24, 2.9], [0.09, 8.84, 1.68], [5.18, 0.11, 8.11], [7.92, 8.96, 0.73], [9.12, 7.64, 3.64], [2.34, 0.92, 5.15], [3.12, 9.2, 3.5], [5.75, 8.25, 8.61], [6.28, 8.3, 3.23], [5.47, 4.88, 1.87], [8.68, 1.77, 9.38], [4.82, 1.91, 5.3], [3.72, 4.87, 7.41], [10.1, 0.57, 6.92], [2.55, 4.76, 2.0], [6.32, 5.12, 6.91], [0.96, 6.51, 5.09], [3.16, 7.23, 8.49], [3.01, 3.89, 10.08], [2.96, 9.33, 7.09], [10.2, 5.72, 1.93], [6.58, 2.75, 7.64], [1.95, 0.67, 1.91], [6.03, 3.15, 0.01], [4.26, 6.89, 2.9], [3.43, 6.9, 5.46], [9.13, 5.01, 4.54], [6.44, 2.74, 3.32], [0.49, 6.68, 10.51], [0.47, 8.81, 5.91], [5.02, 8.59, 0.76], [0.54, 7.77, 8.31], [9.02, 3.3, 6.7], [1.14, 5.5, 7.47], [9.69, 2.16, 3.88], [0.32, 4.15, 9.37], [3.78, 2.38, 7.79], [6.59, 5.94, 4.22], [3.73, 1.28, 10.51], [7.43, 0.52, 5.96], [10.52, 10.32, 3.9], [0.56, 3.19, 1.53], [3.75, 2.52, 2.56], [6.52, 0.6, 0.24], [7.99, 10.12, 8.27], [8.48, 3.54, 1.29], [10.18, 9.78, 9.54], [8.32, 8.38, 6.45], [8.32, 4.5, 9.2], [5.65, 5.86, 9.73]]}}, "density": {"method": "The volume that VASP's r²SCAN+rVV10 gave after the learned potential's quench.", "known_error": "It was 4% from the measured density (root mean square) in 45 oxide glasses and dense films.", "g_per_cm3": 7.88}, "thermal_conductivity": {"method": "Calculated by the harmonic theory of Allen and Feldman, in r²SCAN+rVV10 without spin, by our plane-wave PAW DFT code. That relaxed the cell's atoms again at its volume, to 0.003 eV/Å, and found its force constants by perturbation theory, at 500 eV and Γ. They were interpolated to 4×4×4 wavevectors, with the long-ranged forces of the Born charges. A mode's diffusivity sums its couplings to the others by the heat flux, and we gave that sum's delta function a Gaussian's standard deviation of 1.2 meV, which is four spacings of the lower half of the modes. The modes have Bose–Einstein statistics, and the structure is frozen at every temperature. Anharmonicity, the long free paths of sound waves, any electrons' heat and a film's interfaces are left out.", "known_error": "It usually reads low, and it failed its check on films. For about 55 bulk oxide glasses at room temperature, it gave a median 0.8 of the measured value, and 0.65 to 1.1 for eight in ten. About a quarter of those were measured as diffusivities, which we multiplied by our own heat capacities. For 19 oxide and nitride films the median was 0.8 too, but that range was 0.5 to 1.6, and it predicted the changes between one laboratory's films no better than assuming none. In–Zn and In–Ga–Zn oxides read 0.45 to 0.75, and no oxide of Hf or Zr could be checked. Other temperatures are nearly unchecked, and the cold values can be much lower still, as Si₃N₄'s was at 100 K.", "at_300_k_w_per_m_k": 0.829, "along_x_y_and_z_at_300_k_w_per_m_k": [0.811, 0.861, 0.815], "by_temperature_w_per_m_k": {"100 K": 0.371, "150 K": 0.534, "200 K": 0.664, "250 K": 0.759, "300 K": 0.829, "400 K": 0.917, "500 K": 0.967, "600 K": 0.996}}, "dielectric_response": {"method": "Perturbation theory in r²SCAN+rVV10 by our DFT code, on a shifted 2×2×2 mesh, with the ions' part from the harmonic modes at Γ. One soft mode can dominate that part in a cell.", "known_error": "These weren't themselves checked against measurements. In 356 oxide cells both constants were a median 2% above those of a method in VASP, whose static constant erred by about 25% against measured oxides. That one was 1.6 to 1.8 times too high for five of nine films with much La or Zr, and only 0.4 to 0.6 of the four highest measured constants, those of Nb₂O₅, SrTa₂O₆, LaLuO₃ and a bismuth borate.", "electronic_dielectric_constant": 3.96, "static_dielectric_constant": 18.0, "mean_born_charges_e": {"Al": 2.92, "Hf": 4.89, "Mg": 2.17, "O": -2.35}}, "run_times": ["r²SCAN+rVV10 relaxation, perturbation theory with a field and Allen–Feldman sums in our DFT code (101 atoms): 698 s on 16 vCPUs (AMD EPYC)."]}